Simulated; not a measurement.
{"formula": "YbIn2Se4", "space_group": "Cccm", "property": "phonon spectrum", "method": {"name": "harmonic phonons by finite displacements in r²SCAN+rVV10", "program": "The DFT code for the forces and phonopy 4.13 for the interpolation, with our own scripts for the force constants and sums", "known_error": "In our tests on crystals that r²SCAN makes metals without moments, the entropy at 298 K was typically 2% from the measured one and at worst 13% too low (13 crystals), the highest optical frequency at Γ, without any longitudinal shift, typically 4% and at worst 14% (14), and the zone's boundary wasn't tested."}, "notes": ["The force constants are from frozen waves at 6 distinct wavevectors, on a superlattice that is at least 12 Å across. The softest waves were calculated again with more k-points.", "The electrons are smeared by 0.15 eV, which weakens any anomaly that comes from the Fermi surface.", "The sums over the modes are given whether or not the crystal survives to each temperature, and leave out anharmonicity, thermal expansion and the electrons' part.", "The k-points can move a metal's low modes far: in our tests a denser mesh raised one by half in one metal, and made a large imaginary one real in another.", "An instability that the Fermi surface causes between the calculated wavevectors could be missed, as could a weak one to a uniform strain.", "The Debye temperature is that of a Debye spectrum with the same mean frequency, and can lie far from the usual one, which rests on the sound waves.", "The dispersion's lines are in the reciprocal axes of the conventional cell, and run from Γ up to the wave that doubles the primitive cell. A point with * is interpolated, which is least sure for the lowest branches, and can make a real mode imaginary.", "Wavevectors q are in the reciprocal axes of the conventional cell. After ≡ comes the shortest equivalent one.", "The values leave out spin–orbit coupling.", "The remaining notes are on the crystal's structure and ground state.", "r²SCAN binds trivalent Yb too weakly, by about 0.6 eV for each Yb atom beyond its usual error, and divalent YbCl₂ by 0.4, in our tests against measurement.", "r²SCAN puts ytterbium's filled 4f states too high, so the real gap may be much wider than r²SCAN's."], "caution": "Some of these results are doubtful; see the notes after them.", "structure": {"cell": {"a": 6.792, "b": 10.431, "c": 10.553}, "sites": [["Yb", "4a", 0, 0, 0.25], ["In", "8l", 0.0049, 0.2808, 0], ["Se", "8k", 0.25, 0.25, 0.1889], ["Se", "8l", 0.2114, 0.936, 0]], "relaxed_in": "r²SCAN+rVV10", "starting_structure": "a calculated one from the Materials Project"}, "values": {"has_imaginary_modes": false, "highest_frequency_cm-1": 252, "optical_frequencies_at_gamma_cm-1": [38, 38, 44, 47, 48, 57, 59, 62, 62, 66, 69, 71, 83, 92, 94, 96, 97, 110, 111, 115, 122, 124, 124, 138, 144, 156, 160, 161, 164, 168, 178, 184, 189, 204, 215, 217, 226, 248, 252], "frequencies_at_zone_boundary_cm-1": {"q = (0, 0, 1/2)": [21, 21, 25, 25, 48, 48, 49, 49, 50, 50, 62, 62, 63, 63, 75, 75, 94, 94, 98, 98, 109, 109, 118, 118, 126, 126, 141, 141, 158, 158, 161, 161, 174, 174, 185, 185, 216, 216, 218, 218, 250, 250], "q = (1/2, 1/2, 0)": [34, 36, 38, 47, 50, 53, 53, 54, 59, 63, 63, 70, 70, 72, 81, 86, 91, 91, 94, 99, 107, 111, 112, 113, 117, 121, 138, 155, 157, 163, 167, 168, 173, 174, 189, 196, 214, 214, 226, 238, 238, 245], "q = (1/2, 1/2, 1/2)": [37, 38, 42, 48, 49, 52, 54, 54, 59, 63, 66, 66, 71, 72, 83, 86, 90, 91, 96, 98, 105, 109, 110, 112, 118, 122, 138, 154, 156, 163, 166, 168, 174, 174, 189, 197, 214, 215, 226, 238, 239, 244], "q = (1, 0, 0) ≡ (0, 1, 0)": [42, 42, 48, 48, 48, 49, 51, 53, 53, 53, 57, 62, 73, 75, 78, 81, 90, 93, 100, 103, 110, 114, 118, 121, 121, 125, 148, 151, 159, 161, 168, 172, 174, 179, 183, 189, 204, 225, 234, 236, 242, 246], "q = (1, 0, 1/2) ≡ (0, 1, 1/2)": [43, 43, 43, 43, 51, 51, 53, 53, 57, 57, 57, 57, 75, 75, 84, 84, 88, 88, 99, 99, 110, 110, 122, 122, 124, 124, 148, 148, 160, 160, 170, 170, 177, 177, 187, 187, 215, 215, 235, 235, 244, 244]}, "dispersion_cm-1": {"(ζ, 0, 0)": {"ζ = 0": [0, 0, 0, 38, 38, 44, 47, 48, 57, 59, 62, 62, 66, 69, 71, 83, 92, 94, 96, 97, 110, 111, 115, 122, 124, 124, 138, 144, 156, 160, 161, 164, 168, 178, 184, 189, 204, 215, 217, 226, 248, 252], "ζ = 1/2*": [30, 35, 38, 43, 45, 46, 53, 58, 62, 64, 65, 70, 71, 74, 82, 84, 90, 96, 98, 101, 101, 104, 111, 112, 120, 120, 148, 149, 158, 162, 166, 168, 173, 174, 192, 195, 214, 214, 231, 232, 242, 243], "ζ = 1": [42, 42, 48, 48, 48, 49, 51, 53, 53, 53, 57, 62, 73, 75, 78, 81, 90, 93, 100, 103, 110, 114, 118, 121, 121, 125, 148, 151, 159, 161, 168, 172, 174, 179, 183, 189, 204, 225, 234, 236, 242, 246]}, "(0, ζ, 0)": {"ζ = 0": [0, 0, 0, 38, 38, 44, 47, 48, 57, 59, 62, 62, 66, 69, 71, 83, 92, 94, 96, 97, 110, 111, 115, 122, 124, 124, 138, 144, 156, 160, 161, 164, 168, 178, 184, 189, 204, 215, 217, 226, 248, 252], "ζ = 1/2*": [24, 28, 42, 43, 46, 49, 51, 54, 55, 56, 60, 62, 66, 72, 76, 81, 84, 94, 101, 102, 109, 111, 121, 122, 122, 122, 141, 144, 161, 163, 166, 167, 168, 178, 186, 187, 204, 223, 226, 226, 246, 250], "ζ = 1": [42, 42, 48, 48, 48, 49, 51, 53, 53, 53, 57, 62, 73, 75, 78, 81, 90, 93, 100, 103, 110, 114, 118, 121, 121, 125, 148, 151, 159, 161, 168, 172, 174, 179, 183, 189, 204, 225, 234, 236, 242, 246]}, "(0, 0, ζ)": {"ζ = 0": [0, 0, 0, 38, 38, 44, 47, 48, 57, 59, 62, 62, 66, 69, 71, 83, 92, 94, 96, 97, 110, 111, 115, 122, 124, 124, 138, 144, 156, 160, 161, 164, 168, 178, 184, 189, 204, 215, 217, 226, 248, 252], "ζ = 1/4*": [10, 13, 26, 32, 34, 47, 48, 49, 54, 60, 62, 62, 64, 65, 72, 79, 93, 95, 97, 97, 110, 110, 117, 120, 125, 125, 139, 143, 156, 161, 161, 161, 171, 177, 184, 187, 209, 215, 217, 224, 248, 252], "ζ = 1/2": [21, 21, 25, 25, 48, 48, 49, 49, 50, 50, 62, 62, 63, 63, 75, 75, 94, 94, 98, 98, 109, 109, 118, 118, 126, 126, 141, 141, 158, 158, 161, 161, 174, 174, 185, 185, 216, 216, 218, 218, 250, 250]}}, "density_of_states": {"bin_width_cm-1": 20, "percent_of_modes": [0, 6, 16, 13, 11, 11, 5, 7, 12, 5, 4, 5, 5]}, "mean_frequency_cm-1": 119, "mean_frequency_by_element_cm-1": {"Yb": 62, "In": 120, "Se": 133}, "debye_temperature_of_the_mean_frequency_K": 229, "widest_gap_cm-1": 12, "branch_groups": [{"branches": 26, "range_cm-1": [0, 126], "kinetic_energy_percent": {"Se": 49, "In": 28, "Yb": 23}}, {"branches": 16, "range_cm-1": [138, 252], "kinetic_energy_percent": {"Se": 70, "In": 30}}], "zero_point_energy_meV_per_atom": 22.2, "vibrational_free_energy_meV_per_atom": {"50 K": 21, "100 K": 14, "200 K": -14, "298 K": -54, "600 K": -218, "1000 K": -496}, "vibrational_entropy_J_per_K_mol_atoms": {"50 K": 7.9, "100 K": 18.8, "200 K": 33.7, "298 K": 43.1, "600 K": 60.3, "1000 K": 72.9}, "isochoric_heat_capacity_J_per_K_mol_atoms": {"50 K": 11.9, "100 K": 19.2, "200 K": 23.1, "298 K": 24.1, "600 K": 24.7, "1000 K": 24.9}, "isochoric_specific_heat_at_298_K_J_per_g_K": 0.235, "mean_on_site_force_constant_N_per_m": {"Yb": 45, "In": 133, "Se": 98}, "rms_displacement_along_one_axis_at_298_K_Å": {"Yb": 0.128, "In": 0.121, "Se": 0.114}, "rms_displacement_along_one_axis_at_0_K_Å": {"Yb": 0.042, "In": 0.043, "Se": 0.046}, "rms_displacement_by_axis_at_298_K_Å": {"Yb": {"a": 0.14, "b": 0.132, "c": 0.111}, "In": {"a": 0.091, "b": 0.136, "c": 0.131}, "Se": {"a": 0.114, "b": 0.121, "c": 0.107}}}, "ground_state": {"method": "r²SCAN+rVV10", "program": "dft", "energy_above_hull_meV_per_atom": 40, "magnetic_order": "none"}, "notes_on_the_results": {"notes": ["The zone's boundary is listed only where a wave doubles the cell. The softest mode there has 44% of its kinetic energy on Se, 32% on In and 24% on Yb, and moves the atoms mostly along b.", "It's calculated as a metal, without LO–TO splitting, so if the real crystal has a gap, the top of each band of modes may be too low.", "The remaining notes are on the crystal's structure and ground state.", "Spin–orbit coupling takes the ground state's density of states at the Fermi level from 0.00 to 5.67 per eV per atom."]}, "run_times": {"this_property": ["r²SCAN+rVV10 single point, 66 runs: from 15 s (14 atoms, 128 k-points) to 4.3 min (28 atoms, 192 k-points) on 16 vCPUs, summing to 91 min.", "phonopy, phonon spectrum and thermal properties from given force constants (14 atoms): 2 s on 4 vCPUs (AMD EPYC).", "phonopy, phonon density of states from given force constants (14 atoms): 1 s on 4 vCPUs (AMD EPYC).", "phonopy, phonon dispersion from given force constants (14 atoms): 1 s on 4 vCPUs (AMD EPYC).", "Together these used 24 vCPU-hours."]}}